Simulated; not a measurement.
{"formula": "ScZr3Pt2", "space_group": "Pmc2_1", "property": "plasma frequency and Fermi velocity", "method": {"name": "r²SCAN", "program": "The DFT code and BoltzTraP2 26.3.1", "known_error": "In our tests on 28 metals, its plasma frequencies missed the measured ones by 13% in the median and were mostly too high, most of all in the magnets Fe and FeSn, at 1.7 and 2.6 times the measured."}, "notes": ["BoltzTraP2 interpolated the bands from 380 irreducible k-points. The sums over the Fermi surface are at 300 K, without spin–orbit coupling. The plasma frequency is Drude's, unscreened. All electrons are taken to have one mean free path λ, which isn't calculated. Correlations that make electrons heavier are left out."], "structure": {"cell": {"a": 4.6, "b": 8.173, "c": 6.631}, "sites": [["Sc", "2a", 0, 0.0684, 0], ["Zr", "2a", 0, 0.334, 0.3536], ["Zr", "2b", 0.5, 0.1625, 0.67], ["Zr", "2b", 0.5, 0.4263, 0.0179], ["Pt", "2a", 0, 0.3382, 0.7579], ["Pt", "2b", 0.5, 0.1614, 0.2653]], "relaxed_in": "r²SCAN", "starting_structure": "a calculated one from the Alexandria database"}, "values": {"plasma_frequency_eV": 2.65, "rms_fermi_velocity_1e5_m_per_s": 3.44, "resistivity_times_mean_free_path_1e-16_ohm_m2": 25.8, "lowest_plasma_frequency_eV": 2.03, "highest_plasma_frequency_eV": 3.52, "resistivity_times_mean_free_path_along_best_axis_1e-16_ohm_m2": 15.1, "resistivity_times_mean_free_path_along_worst_axis_1e-16_ohm_m2": 45.4}, "ground_state": {"method": "r²SCAN", "program": "dft", "energy_above_hull_meV_per_atom": 0, "magnetic_order": "none"}, "notes_on_the_results": {"notes": ["The plasma frequency is 3.52 eV along c, 2.14 along b and 2.03 along a, with a root mean square of 2.65. On their own k-mesh, these sums have 0.47 states per eV and atom at the Fermi level.", "The resistivity times λ is 15.1 × 10⁻¹⁶ Ω m² along c, 35.9 along b and 45.4 along a, with a harmonic mean of 25.8."]}, "run_times": {"this_property": ["r²SCAN single point with band energies, 5 runs (12 atoms, 200 k-points): from 9 s (bands at 60 k-points) to 51 s (bands at 320 k-points) on 16 vCPUs (AMD EPYC), summing to 2.8 min.", "BoltzTraP2, band interpolation and Boltzmann transport, 3 runs (12 atoms, 8 bands): from 3 s (60 irreducible k-points) to 3 s (380 irreducible k-points) on 4 vCPUs (Intel Xeon), summing to 9 s.", "Together these used 45 vCPU-minutes."]}}